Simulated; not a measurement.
{"formula": "Sr5SnSe6", "space_group": "C2/m", "property": "spin–orbit splittings at the band edges", "method": {"name": "r²SCAN with spin–orbit coupling", "program": "dft", "known_error": "In our tests on 11 semiconductors with no atom heavier than tellurium, r²SCAN's split-off energies were typically 5% under the measured ones (in Carrier and Wei, arXiv:cond-mat/0403409), while its gaps are usually too narrow, and its spin splittings have had only one test against measurement (Sakano et al., arXiv:1205.3005)."}, "notes": ["The bands, and so the gap, were made self-consistent with spin–orbit coupling, with no atom moved.", "The crystal has an inversion, which with time reversal keeps every level twofold, so no band's spins are split.", "Coordinates of k are in the reciprocal axes of the conventional cell.", "The remaining notes are on the crystal's structure and ground state.", "The gap in r²SCAN+rVV10 is typically 20 to 30% too narrow, by our tests."], "values": {"r²SCAN_gap_without_the_coupling_eV": 2.35, "r²SCAN_gap_with_the_coupling_eV": 2.33, "valence_top_at": "zone-boundary point k = (0, 0, 0.5)", "conduction_bottom_at": "zone-boundary point k = (0, 1, 0)", "valence_spin_splitting_meV": 0, "valence_spin_splitting_coefficient_α_eV_Å": 0, "conduction_spin_splitting_meV": 0, "conduction_spin_splitting_coefficient_α_eV_Å": 0}, "structure": {"cell": {"a": 7.608, "b": 13.177, "c": 7.607, "beta": 109.46}, "sites": [["Sr", "2a", 0, 0, 0], ["Sr", "4g", 0, 0.3343, 0], ["Sr", "4h", 0, 0.1669, 0.5], ["Sn", "2d", 0, 0.5, 0.5], ["Se", "4i", 0.2522, 0, 0.7477], ["Se", "8j", 0.2479, 0.3349, 0.7483]], "relaxed_in": "r²SCAN+rVV10", "starting_structure": "a calculated one from the Alexandria database"}, "ground_state": {"method": "r²SCAN+rVV10", "program": "dft", "energy_above_hull_meV_per_atom": 24, "magnetic_order": "none"}, "notes_on_the_results": {"notes": ["Without the coupling, neither edge is a threefold level that lies clear of the other bands, so no split-off energy is given."]}, "run_times": {"this_property": ["r²SCAN single point, 2 runs (12 atoms): 10 s (3×3×3 k-mesh) and 20 s (5×5×5 k-mesh) on 4 vCPUs (AMD EPYC).", "r²SCAN single point with band energies, 2 runs (12 atoms, 3×3×3 k-mesh): 9 s (bands at 61 k-points) and 12 s (bands at 73 k-points) on 16 vCPUs (AMD EPYC).", "r²SCAN single point with band energies (12 atoms, 3×3×3 k-mesh, bands at 15 k-points): 14 s on 4 vCPUs (AMD EPYC).", "r²SCAN+SOC single point with band energies (12 atoms, 3×3×3 k-mesh, with a search for the band edges over many further k-points): 21 s on 16 vCPUs (AMD EPYC).", "Together these used 14 vCPU-minutes."]}}